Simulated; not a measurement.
{"formula": "WCrP2", "space_group": "Pmc2_1", "property": "Bader charges", "method": {"name": "r²SCAN, with Bader's analysis of the density", "program": "our DFT code", "known_error": "In our tests on over 100 crystals, our DFT code's and VASP's mean charges of an element differed by 0.01 e in the median, and by about 0.3 e at most, in perchlorates, where our DFT code's match a calculation with all the electrons."}, "notes": ["A Bader charge is not an oxidation state: in a salt it's usually smaller, and in an alloy it also counts how the atoms share the space.", "Our own script averages the atoms' charges, and gives any maximum of the density on a bond between two like atoms of a non-metal or metalloid to those atoms.", "Electrons between the atoms, as in an electride, count as an atom's unless the density has a maximum there.", "The values leave out spin–orbit coupling.", "The remaining notes are on the crystal's structure and ground state.", "r²SCAN puts the magnetic metals Cr, Fe and Co too low in energy beside many of their compounds, so one that has been made can seem unstable, most of all where that element is among its competing phases.", "r²SCAN can give a metal moments that are too large, or that the real one lacks, and can choose the wrong order."], "caution": "The crystal's structure or ground state is in some doubt; see the notes after the results.", "structure": {"cell": {"a": 3.215, "b": 6.143, "c": 5.561}, "sites": [["W", "2a", 0, 0.0537, 0], ["Cr", "2b", 0.5, 0.44, 0.0129], ["P", "2a", 0, 0.3263, 0.3175], ["P", "2b", 0.5, 0.1964, 0.6926]], "relaxed_in": "r²SCAN", "starting_structure": "a calculated one from the Materials Project"}, "values": {"mean_charges_e": {"W": 0.9, "Cr": 0.93, "P": -0.92}, "mean_basin_volumes_Å3": {"W": 13.8, "Cr": 9.6, "P": 15.8}}, "ground_state": {"method": "r²SCAN", "program": "our DFT code", "energy_above_hull_meV_per_atom": 78, "magnetic_order": "antiferromagnetic"}, "notes_on_the_results": {"notes": ["The remaining notes are on the crystal's structure and ground state.", "The crystal lies 78 meV per atom above another structure of this formula, one from our own calculations in space group P6_3/mmc.", "Against the structure on which the magnetic orders were first compared, the lowest one's relaxation strains the crystal by up to 1.9% and shifts atoms by up to 0.05 Å."]}, "run_times": {"this_property": ["Our DFT code, r²SCAN single point with Bader charges (16 atoms, 420 k-points, spin-polarised): 46 s on 16 vCPUs (AMD EPYC)."]}}